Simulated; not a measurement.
{"material": "amorphous Ge₅₀Ga₁₆S₃₄", "family": "infrared chalcogenide glasses", "design": {"base": "Ge", "second": "S", "second_percent": 34, "third": "Ga", "third_percent": 16, "fourth": null, "fourth_percent": 0}, "nominal_atomic_percent": {"Ga": 16.0, "Ge": 50.0, "S": 34.0}, "method": "One cell of this glass, which learned potentials quenched from the melt and DFT then relaxed. One cell's values scatter about the glass's. The melts were cooled under a load, which was chosen to bring six trial glasses near their measured densities. So fast a quench leaves more disorder than a real glass has, and the composition may really crystallise or unmix. VASP then calculated the cells in r²SCAN+rVV10 at one k-point, without spin. A cell counts as relaxed if no force is over 0.15 eV/Å. A learned potential proposes how the ions follow a strain or a field, and directions in which it slides are pinned. That can leave one cell's modulus a fifth too high. The moduli are Voigt's averages, an upper bound. Neighbours are counted within 0.4 Å of the sum of their covalent radii but not across four-membered rings, and their means are over the atoms. The mean bond length averages each kind of bond's median. The formation energy is from the elements' crystals and molecules, whose runs had their own cutoff and k-meshes, with no correction. The electrons' responses are plain r²SCAN's. The spectrum is of independent electrons on a finer mesh, with the empty bands raised by HSE06's shift. Tauc's line is fitted where α is 100,000 to 400,000 per cm. The index is at 1550 nm, from that spectrum alone. The index leaves out the defects' absorption, below the Tauc gap or under 0.25 eV in r²SCAN. A nearly gapless cell's index can be a fifth from the others'.", "check_against_measurements": {"summary": "Against measurements on chalcogenide films and glasses, this method's mean error, and its root-mean-square error in a change, were: density 3% low and 4% (32 cases, and 1 with no value); Young's modulus 14% low and 20% (32 cases); index 7% high and 11% (18 cases); dielectric constant κ 4% high and 24% (8 cases, and 2 with no value); Tauc gap 22% low and 29% (27 cases). Over amorphous materials of all sorts, they were 1% high and 2% for 50 bond lengths, and 1% high and 13% for 53 coordination numbers. Between like materials the Tauc gap did no better than predicting no change. There were too few cases to judge dielectric constant κ. No formation energy or thermal conductivity was compared.", "properties": {"density": {"bar": "met", "least_change_taken_as_resolved": "10%"}, "Young's modulus": {"bar": "missed, with an error in a change of 20%, against a bar of 13% and 44% for predicting no change", "least_change_taken_as_resolved": "22%"}, "refractive index": {"bar": "missed, with an error in a change of 11%, against a bar of 3.5% and 22% for predicting no change", "least_change_taken_as_resolved": "13%"}, "mean bond length": {"bar": "missed, with an error in a change of 2.7% among films, against a bar of 2% and 22% for predicting no change", "least_change_taken_as_resolved": "4%"}, "mean coordination number": {"bar": "missed, with an error in a change of 13% (15% among films), against a bar of 10% and 69% for predicting no change", "least_change_taken_as_resolved": "17%"}}, "failed": {"Tauc gap, between like materials": "an error in a change of 29%, against a bar of 9% and 24% for predicting no change"}}, "atoms_in_the_cell": {"Ga": 16, "Ge": 50, "S": 34}, "density_g_per_cm3": 4.335, "youngs_modulus_gpa": 68.386, "mean_coordination": 3.5, "mean_bond_length_angstrom": 2.406, "formation_energy_ev_per_atom": -0.183, "refractive_index": 3.956, "tauc_gap_ev": 0.683, "bulk_modulus_gpa": 43.495, "shear_modulus_gpa": 27.621, "hse06_gap_between_levels_at_gamma_ev": 0.703, "failures": ["It gave no response to a field. Its ε∞ was very uneven or far too large, as a level in the gap can make it, and is left out."], "structure_from_the_learned_potential": {"cubic_cell_side_angstrom": 13.173, "positions_angstrom": {"Ga": [[12.018, 0.271, 10.425], [7.79, 0.428, 5.701], [8.865, 6.423, 10.763], [1.714, 2.88, 10.804], [11.286, 6.614, 0.919], [6.631, 8.494, 8.916], [2.672, 8.037, 7.415], [5.865, 4.403, 10.817], [12.814, 0.831, 3.407], [8.591, 12.51, 11.901], [2.823, 4.655, 5.211], [10.862, 4.245, 3.879], [5.447, 8.018, 12.591], [9.812, 8.24, 7.679], [9.124, 9.755, 0.979], [6.336, 1.924, 0.628]], "Ge": [[3.162, 0.545, 5.193], [3.413, 7.816, 3.05], [11.981, 11.767, 0.531], [10.24, 8.432, 5.251], [6.825, 6.236, 7.949], [5.1, 10.771, 6.081], [3.975, 11.389, 0.822], [3.347, 1.212, 11.514], [9.24, 1.533, 8.177], [5.1, 1.76, 4.164], [4.57, 9.401, 8.104], [0.554, 9.873, 1.272], [5.977, 6.305, 5.608], [2.625, 0.292, 0.596], [3.988, 0.2, 9.376], [0.481, 8.945, 6.664], [0.227, 9.86, 10.477], [12.616, 5.983, 8.793], [2.037, 6.515, 11.593], [3.736, 10.953, 9.771], [1.852, 4.167, 2.965], [11.86, 4.746, 10.828], [2.939, 11.319, 4.811], [0.707, 4.491, 12.288], [12.535, 7.772, 4.728], [0.621, 11.302, 5.74], [2.354, 0.925, 7.547], [6.523, 0.557, 9.165], [12.722, 4.148, 7.082], [0.024, 3.631, 1.344], [3.856, 9.873, 12.041], [3.569, 6.958, 5.408], [6.689, 10.298, 4.183], [13.148, 0.066, 7.204], [5.328, 4.768, 2.115], [6.251, 11.474, 1.853], [5.437, 7.163, 1.793], [3.395, 3.697, 1.025], [11.468, 1.959, 6.753], [5.145, 4.24, 4.498], [2.72, 10.189, 2.566], [9.811, 3.17, 10.238], [9.134, 10.569, 4.615], [1.62, 8.879, 12.344], [6.627, 7.876, 3.805], [8.896, 7.139, 3.733], [1.843, 6.36, 9.131], [12.083, 8.483, 8.564], [13.025, 7.76, 2.261], [1.944, 3.36, 7.101]], "S": [[6.973, 11.906, 10.482], [9.629, 12.325, 5.879], [9.158, 6.082, 8.443], [1.494, 1.84, 4.257], [12.971, 2.196, 9.674], [10.164, 1.122, 11.604], [1.603, 10.785, 8.976], [12.723, 11.776, 3.778], [0.141, 12.034, 11.728], [6.0, 4.274, 8.587], [6.899, 0.596, 3.641], [7.661, 0.051, 0.774], [5.965, 12.793, 6.887], [10.952, 6.785, 11.743], [7.363, 8.088, 11.111], [6.99, 9.955, 0.375], [8.218, 9.732, 7.971], [11.016, 2.008, 4.425], [10.166, 10.718, 12.314], [11.016, 4.39, 1.555], [8.828, 5.0, 4.329], [4.41, 5.963, 11.819], [11.711, 12.182, 8.606], [9.811, 11.162, 2.544], [7.231, 3.763, 1.461], [8.081, 2.515, 6.481], [9.224, 7.45, 1.415], [12.565, 5.346, 4.996], [12.639, 1.449, 1.223], [8.174, 4.399, 11.548], [5.479, 2.256, 11.663], [2.734, 4.227, 9.09], [4.304, 1.622, 1.817], [1.772, 6.538, 1.991]]}}, "structure_relaxed_by_dft": {"cubic_cell_side_angstrom": 13.077, "positions_angstrom": {"Ga": [[11.923, 0.222, 10.328], [7.756, 0.475, 5.655], [8.901, 6.371, 10.666], [1.722, 2.829, 10.724], [11.103, 6.498, 0.875], [6.746, 8.481, 8.983], [2.656, 8.114, 7.659], [5.853, 4.382, 10.757], [12.649, 0.714, 3.387], [8.522, 12.35, 11.848], [2.69, 4.606, 5.2], [10.68, 4.16, 3.837], [5.42, 8.022, 12.542], [9.767, 8.219, 7.572], [9.076, 9.636, 0.895], [6.283, 1.967, 0.687]], "Ge": [[3.073, 0.518, 5.208], [3.284, 7.79, 3.037], [11.928, 11.654, 0.454], [10.2, 8.398, 5.153], [6.781, 6.259, 7.961], [5.14, 10.747, 5.984], [3.957, 11.359, 0.805], [3.33, 1.184, 11.491], [9.092, 1.451, 8.218], [4.966, 1.846, 4.279], [4.751, 9.374, 8.031], [0.519, 9.781, 1.211], [5.874, 6.438, 5.63], [2.532, 0.332, 0.679], [3.962, 0.268, 9.312], [0.506, 8.76, 6.469], [0.283, 9.733, 10.287], [12.537, 5.848, 8.73], [2.0, 6.434, 11.576], [3.857, 10.927, 9.688], [1.814, 4.172, 2.939], [11.805, 4.61, 10.775], [2.947, 11.197, 4.78], [0.754, 4.375, 12.275], [12.445, 7.625, 4.592], [0.629, 11.151, 5.7], [2.304, 0.9, 7.543], [6.483, 0.662, 9.115], [12.545, 4.067, 7.008], [13.019, 3.549, 1.401], [3.853, 9.817, 11.923], [3.386, 6.926, 5.402], [6.707, 10.301, 4.114], [13.059, 13.076, 7.148], [5.208, 4.826, 2.07], [6.227, 11.46, 1.819], [5.345, 7.209, 1.804], [3.308, 3.722, 0.956], [11.317, 1.844, 6.743], [5.152, 4.392, 4.487], [2.662, 10.147, 2.509], [9.713, 3.095, 10.182], [9.146, 10.535, 4.487], [1.627, 8.802, 12.229], [6.592, 7.886, 3.774], [8.826, 7.074, 3.691], [1.818, 6.269, 9.139], [12.054, 8.34, 8.432], [12.876, 7.647, 2.148], [1.86, 3.305, 7.068]], "S": [[6.827, 11.892, 10.453], [9.592, 12.252, 5.809], [9.159, 6.047, 8.338], [1.41, 1.746, 4.25], [12.852, 2.169, 9.588], [10.096, 1.062, 11.551], [1.818, 10.371, 8.757], [12.562, 11.542, 3.775], [0.255, 11.891, 11.517], [6.005, 4.255, 8.516], [6.808, 0.812, 3.629], [7.654, 0.1, 0.83], [5.905, 12.776, 6.827], [10.987, 6.788, 11.617], [7.399, 8.009, 11.159], [6.957, 10.002, 0.29], [8.307, 9.797, 8.091], [10.862, 1.933, 4.39], [10.142, 10.564, 12.129], [10.806, 4.271, 1.49], [8.665, 4.965, 4.377], [4.387, 6.023, 11.616], [11.647, 11.963, 8.541], [9.796, 11.108, 2.396], [7.154, 3.861, 1.444], [8.06, 2.543, 6.505], [9.034, 7.336, 1.356], [12.444, 5.267, 4.894], [12.435, 1.383, 1.213], [8.162, 4.377, 11.5], [5.455, 2.234, 11.591], [2.768, 4.155, 9.02], [4.236, 1.679, 1.859], [1.768, 6.46, 1.915]]}}, "run_times": ["melt and quench on a learned NEP in LAMMPS, and an anneal on PET-MAD-S 1.6, 6 runs (100 atoms): 838 to 1,023 s each on 4 vCPUs (Intel Xeon).", "r²SCAN+rVV10 relaxation in VASP, 6 runs (100 atoms): 301 to 524 s each on 16 vCPUs (AMD EPYC, Intel Xeon).", "r²SCAN response to a field in VASP, 4 runs (100 atoms): 944 to 2,172 s each on 16 vCPUs (AMD EPYC, Intel Xeon).", "r²SCAN+rVV10 force constants in VASP, 4 runs (100 atoms): 378 to 482 s each on 16 vCPUs (AMD EPYC, Intel Xeon).", "r²SCAN+rVV10 elastic constants in VASP, 6 runs (100 atoms): 558 to 1,674 s each on 16 vCPUs (AMD EPYC, Intel Xeon).", "HSE06 levels in VASP, 4 runs (100 atoms): 117 to 284 s each on 16 vCPUs (AMD EPYC, Intel Xeon).", "r²SCAN optical spectrum in VASP, 4 runs (100 atoms): 330 to 769 s each on 16 vCPUs (AMD EPYC, Intel Xeon)."]}